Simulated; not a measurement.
{"formula": "K", "space_group": "Im-3m", "property": "relaxed structure and ground state", "method": {"name": "BEEF-vdW", "program": "VASP 6.6.1", "in_general": "The crystal is relaxed with density functional theory in VASP, a plane-wave PAW code, using BEEF-vdW, a nonlocal van der Waals functional that was trained on molecules, solids and surfaces, with spin. DFT starts from a learned potential's guess (PET-MAD or PET-OMat) where that lies near the starting structure, and from the starting structure too where the guess goes far. A few collinear magnetic orders are tried wherever a moment survives, and the relaxation keeps the starting symmetry unless such an order lowers it. All this is at 0 K, for perfectly ordered crystals, without zero-point energy, spin–orbit coupling or a Hubbard U. VASP gives the energies, forces and stresses, and our own optimiser moves the atoms and the cell, with the stress corrected for the finite cutoff."}, "structure": {"cell": {"a": 5.313}, "sites": [["K", "2a", 0, 0, 0]], "relaxed_in": "BEEF-vdW", "starting_structure": "a measured one from the Crystallography Open Database", "before_relaxation": {"space_group": "Im-3m", "cell": {"a": 5.247}, "sites": [["K", "2a", 0, 0, 0]]}}, "values": {"volume_Å3_per_atom": 75.0, "density_g_per_cm3": 0.87, "formation_energy_eV_per_atom": 0.0, "band_gap_eV": 0.0, "magnetic_order": "none"}, "measured": ["Measured at 78 K: a = 5.247 Å (Barrett, Acta Crystallographica, 1956; COD 9011007). The relaxed volume is 3.8% larger."], "notes_on_the_results": {"notes": ["Relaxed K: space group Im-3m, 1 atom in the primitive cell, 75.00 Å³ per atom, 0.87 g/cm³", "Neighbours: K has 8 K at 4.60 Å [cube].", "Formation energy: 0.000 eV per atom, from bcc K (space group Im-3m).", "Magnetism: no moments survive from a start with parallel spins. The first, coarse run had moments, which died in the relaxation.", "Band gap (BEEF-vdW): none, so it is a metal. The density of states at the Fermi level, averaged over about 0.1 eV, is 0.77 per eV per atom."]}, "run_times": {"this_calculation": ["VASP, BEEF-vdW single point (1 atom, 4×4×4 k-mesh, spin-polarised, light settings): 16 s on 16 vCPUs (AMD EPYC).", "The learned potential PET-OMat, finite-difference Hessian to precondition DFT's relaxation, 3 runs (1 atom): 7 to 9 s each on 4 vCPUs, summing to 24 s.", "VASP, BEEF-vdW relaxation, 3 runs (1 atom): from 36 s (12×12×12 k-mesh, 3 steps) to 92 s (9×9×9 k-mesh, spin-polarised, 4 steps) on 16 vCPUs, summing to 3.6 min.", "VASP, BEEF-vdW single point with band energies (1 atom, 9×9×9 k-mesh, bands at 72 k-points): 18 s on 16 vCPUs (AMD EPYC).", "Together these used 69 vCPU-minutes."]}}